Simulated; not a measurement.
{"formula": "BaGaSnH", "space_group": "P3m1", "property": "Seebeck coefficient against doping and temperature", "of": {"carriers": "holes"}, "method": {"name": "Boltzmann equation at a constant relaxation time, on HSE06's bands with spin–orbit coupling, as our own script fitted them to its levels and r²SCAN's", "program": "The DFT code and BoltzTraP2 26.3.1", "known_error": "In our tests on 16 doped crystals with gaps under 1 eV in r²SCAN, it missed 66 measured coefficients by 20 μV/K in the median, and nine in ten by under 70."}, "notes": ["BoltzTraP2 interpolated the bands from 319 k-points that symmetry leaves distinct, and misses further points near the edges by about 4 meV.", "Each mass is that of one parabolic band with as many holes and the same conductivity or Seebeck coefficient. Those are of the holes alone, and count the undoped crystal's own among them.", "The values without an axis are for grains of all orientations side by side.", "While one sign of carrier conducts, the coefficient depends on how the relaxation time changes with energy, and not on its length. The second set of values has scattering in proportion to the density of states, which in doped crystals missed measurements by more, nearly always falling short, and sometimes had the wrong sign.", "Doping only moves the Fermi level in the static crystal's bands, which is crude at 10²¹ per cm³. Phonon drag and polarons are left out, and whether the crystal can be so doped or so heated isn't calculated.", "The remaining notes are on the crystal's structure and ground state.", "With spin–orbit coupling a gap in r²SCAN is usually too narrow, so it needn't be nearer the real one than the gap without."], "caution": "Some of these results are doubtful; see the notes after them.", "structure": {"cell": {"a": 4.561, "c": 5.387}, "sites": [["Ba", "1a", 0, 0, 0], ["Ga", "1b", "1/3", "2/3", 0.4172], ["Sn", "1c", "2/3", "1/3", 0.5419], ["H", "1b", "1/3", "2/3", 0.0985]], "relaxed_in": "r²SCAN", "starting_structure": "a calculated one from the Materials Project"}, "values": {"net_doping_per_cm3": [1e+18, 1e+19, 1e+20, 1e+21], "seebeck_coefficient_microvolt_per_K": {"300 K": [248, 104, 58, null], "600 K": [377, 204, 107, null], "900 K": [344, 288, 155, null]}, "seebeck_coefficient_with_scattering_by_density_of_states_microvolt_per_K": {"300 K": [171, 32, 8, null], "600 K": [275, 99, 14, null], "900 K": [305, 163, 34, null]}, "seebeck_coefficient_by_axis_microvolt_per_K": {"a": {"300 K": [247, 102, 57, null], "600 K": [375, 203, 107, null], "900 K": [347, 286, 154, null]}, "c": {"300 K": [272, 126, 62, null], "600 K": [408, 232, 115, null], "900 K": [302, 314, 171, null]}}, "conductivity_over_relaxation_time_1e18_per_ohm_m_s": {"300 K": [0.23, 1.7, 8.9, null], "600 K": [0.15, 1.3, 8.5, null], "900 K": [0.14, 1.0, 7.8, null]}, "conductivity_over_relaxation_time_by_axis_1e18_per_ohm_m_s": {"a": {"300 K": [0.32, 2.3, 12, null], "600 K": [0.21, 1.8, 12, null], "900 K": [0.19, 1.4, 11, null]}, "c": {"300 K": [0.032, 0.29, 2.1, null], "600 K": [0.027, 0.25, 2.0, null], "900 K": [0.029, 0.22, 1.9, null]}}, "undoped_seebeck_coefficient_microvolt_per_K": {"600 K": -18, "900 K": -77}, "undoped_seebeck_coefficient_with_scattering_by_density_of_states_microvolt_per_K": {"600 K": 211, "900 K": 178}, "undoped_seebeck_coefficient_by_axis_microvolt_per_K": {"a": {"600 K": -2, "900 K": -62}, "c": {"600 K": -217, "900 K": -234}}, "undoped_conductivity_over_relaxation_time_1e18_per_ohm_m_s": {"600 K": 0.0039, "900 K": 0.081}, "undoped_conductivity_over_relaxation_time_by_axis_1e18_per_ohm_m_s": {"a": {"600 K": 0.0055, "900 K": 0.11}, "c": {"600 K": 0.00088, "900 K": 0.021}}, "undoped_carriers_of_each_sign_per_cm3": {"600 K": 1.4e+16, "900 K": 3.6e+17}, "fermi_level_below_the_valence_band_top_eV": {"300 K": [0.0, 0.09, 0.26, null], "600 K": [-0.09, 0.04, 0.24, null], "900 K": [-0.21, -0.03, 0.2, null]}, "conductivity_mass_in_electron_masses": {"300 K": [0.12, 0.17, 0.32, null], "600 K": [0.19, 0.21, 0.33, null], "900 K": [0.26, 0.27, 0.36, null]}, "seebeck_mass_in_electron_masses": {"300 K": [0.14, 0.17, 0.42, null], "600 K": [0.2, 0.23, 0.42, null], "900 K": [0.29, 0.31, 0.46, null]}, "highest_power_factor_over_relaxation_time_1e10_W_per_m_K2_s": {"300 K": 3.1, "600 K": 11, "900 K": 27}, "doping_at_that_power_factor_per_cm3": {"300 K": 1e+20, "600 K": 6e+20, "900 K": 7e+20}, "seebeck_coefficient_at_that_power_factor_microvolt_per_K": {"300 K": 51, "600 K": 58, "900 K": 88}, "with_a_coefficient_of_at_least_100_microvolt_per_K": {"highest_power_factor_over_relaxation_time_1e10_W_per_m_K2_s": {"300 K": 1.8, "600 K": 10, "900 K": 24}, "doping_at_that_power_factor_per_cm3": {"300 K": 5e+18, "600 K": 1e+20, "900 K": 4e+20}, "seebeck_coefficient_at_that_power_factor_microvolt_per_K": {"300 K": 134, "600 K": 100, "900 K": 101}}, "gap_of_these_bands_eV": 0.69}, "ground_state": {"method": "r²SCAN", "program": "dft", "energy_above_hull_meV_per_atom": 0, "magnetic_order": "none"}, "notes_on_the_results": {"notes": ["The bands are r²SCAN's, corrected by a fit to HSE06's own levels at 65 k-points. Near the edges the fit misses a point that is left out of it by about 3 meV, on average.", "The bands have a gap of 0.69 eV, against a gap of 0.42 eV in r²SCAN with spin–orbit coupling.", "Within 0.3 eV of their top, the valence bands have maxima at A (one valley) and at A (one valley, 0.21 eV lower). Valleys with a barrier of under 15 meV between them count as one.", "The undoped crystal's own electrons and holes change the coefficient by 10 μV/K or more up to 10¹⁸ per cm³ at 900 K, and the second set's often at heavier doping and lower temperature too. Those values hang on the gap, and on giving electrons and holes the same relaxation time.", "The undoped values hang on the gap, and the coefficient above all on the assumption that electrons and holes have the same relaxation time. At 600 and 900 K the two sets disagree even in its sign, so the bands alone don't settle it. At 600 K they hold only for a perfect crystal, since a real one's defects can outnumber so few carriers. At 300 K the gap is too wide for the sums to give them.", "A null Seebeck coefficient at one doping is where the Fermi level would lie over 0.5 eV beyond the gap, which wasn't calculated.", "The highest power factor is sought among the dopings of 10¹⁷ to 10²¹ per cm³ that give the coefficient the carriers' own sign, and leave the Fermi level within 0.5 eV of the gap. At 600 and 900 K it is still rising at one of those limits. At 300, 600 and 900 K its coefficient is under 100 μV/K in size, so the carriers' own conduction of heat would leave a poor thermoelectric.", "The remaining notes are on the crystal's structure and ground state.", "At its size, the gap in r²SCAN is typically 20 to 40% too narrow, by our tests, and can be under half the real one."]}, "run_times": {"this_property": ["r²SCAN+SOC single point with band energies, 5 runs (4 atoms, 243 k-points): from 11 s (bands at 17 k-points) to 20 s (bands at 55 k-points) on 4 vCPUs (AMD EPYC), summing to 82 s.", "r²SCAN+SOC single point with band energies, 2 runs (4 atoms, 243 k-points): 11 s (bands at 85 k-points) and 13 s (bands at 105 k-points) on 16 vCPUs (AMD EPYC).", "Gaussian-process model of a hybrid's correction to the bands, 3 runs: 1 to 2 s each on 4 vCPUs, summing to 4 s.", "HSE06+SOC single point with band energies, 2 runs (4 atoms, 100 k-points, light settings): 73 s (bands at 28 k-points) and 73 s (bands at 20 k-points) on 16 vCPUs (AMD EPYC).", "BoltzTraP2, band interpolation and Boltzmann transport (4 atoms, 12 bands, 319 irreducible k-points): 34 s on 4 vCPUs (AMD EPYC).", "BoltzTraP2, band interpolation and search for valleys (4 atoms, 12 bands, 319 irreducible k-points): 23 s on 4 vCPUs (AMD EPYC).", "Together these used 55 vCPU-minutes."]}}